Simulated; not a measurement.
{"title": "In dissolved in RuTi", "series": ["Guests in RuTi, on the Ru site", "Guests in RuTi, on the Ti site", "In in intermetallic compounds, on a host atom's site"], "method": "Plane-wave PAW DFT in our DFT code, in a neutral periodic cell of the ideal crystal, of fixed size, at 0 K, with no zero-point energy or spin–orbit coupling. The learned potential PET-OMat-S 1.0 proposed starting structures, and gives none of the values. r²SCAN relaxed them with quicker settings: a 2×2×2 k-mesh, a smearing of 0.2 eV, coarser grids, larger cores for a host's late metals, and plane waves that fade out around 390 eV. r²SCAN's energies are single points at those structures, on a 5×5×5 mesh (interpolated from a coarser one) with that cutoff at 450 eV and a search for lower electronic and magnetic states, and are extrapolated from a smearing of 0.1 eV to none. PBEsol, RPBE and optB86b-vdW gave single points on the coarse mesh, with spin only where r²SCAN has moments and with those structures stretched to each one's own lattice, and take r²SCAN's correction for the mesh.", "definitions": "A solution energy is that of putting one guest atom in the crystal, and is positive where that costs energy. The guest comes from body-centred tetragonal In. A removed host atom goes to a reservoir at either of two limits. Each is where the host meets that pure element (hexagonal close-packed Ru; hexagonal close-packed Ti) or, if that comes first, where the other element's vacancies cost nothing. Each method has its own limits, which are named as in r²SCAN. These are outer bounds, which ignore antisites, the host's other compounds and any that the guest would form. A relaxation volume is by how much the defect would swell a free crystal, from the cell's pressure. The strain energy is roughly what that swelling would take off the solution energy, and hasn't been taken off. A route's highest saddle includes the making of any vacancy, and so is its activation energy in equilibrium, along its easiest direction. Routes and sites that aren't listed aren't compared, and may be lower.", "known_errors": "These solution energies haven't been checked against measurements. In compounds, activation energies were on average 51% off the measured ones, and 9 of 10 were too high. That misses our mark for the values. In tests, a final mesh 1.6 times as dense moved 9 solution energies by 0.03 eV on average (0.9% of their size, and 0.06 eV at most). Cells of twice the size moved 15 solution energies by 0.05 eV on average (1.4% of their size, and 0.19 eV at most). VASP in our DFT code's place moved 9 solution energies by 0.01 eV on average (0.3% of their size, and 0.03 eV at most).", "doubts": ["Some of these results are doubtful; see the notes after them."], "host": {"name": "RuTi", "structure": "CsCl type", "space_group": "Pm-3m (221)", "r²SCAN lattice constants, Å": [3.066, 3.066, 3.066], "r²SCAN bulk modulus, GPa": 229, "supercell": "108 sites, at least 13.01 Å from their images", "formation energy, eV per atom": {"r²SCAN": -0.85, "PBEsol": -0.75, "RPBE": -0.74, "optB86b-vdW": -0.76}, "r²SCAN mean Bader charges, e": {"Ru": -1.45, "Ti": 1.45}, "r²SCAN chemical potentials, in eV from the pure elements'": {"Ru-rich": {"Ru": 0.0, "Ti": -1.7}, "Ti-rich": {"Ru": -1.7, "Ti": 0.0}}}, "sites": {"on the Ru site": {"solution energy, eV": {"against pure Ru": {"r²SCAN": 2.3, "PBEsol": 2.12, "RPBE": 2.28, "optB86b-vdW": 2.22}, "Ru-rich": {"r²SCAN": 2.3, "PBEsol": 2.12, "RPBE": 2.28, "optB86b-vdW": 2.22}, "Ti-rich": {"r²SCAN": 0.61, "PBEsol": 0.61, "RPBE": 0.8, "optB86b-vdW": 0.7}}, "agreement": "r²SCAN, PBEsol, RPBE and optB86b-vdW put its value against pure Ru from 2.12 to 2.30 eV, a spread of 8% of r²SCAN's value.", "in r²SCAN": {"guest's nearest atoms' distances, Å": {"Ti": [2.74, 2.74, 2.74, 2.74, 2.74, 2.74, 2.74, 2.74], "Ru": [3.06, 3.06, 3.06, 3.06, 3.06, 3.07]}, "guest's Bader charge, e": -0.53, "guest's Bader volume, Å³": 18.5, "guest's moment, μB": 0.0, "relaxation volume, Å³": 7.4, "those distances in the perfect crystal, Å": {"Ti": [2.66, 2.66, 2.66, 2.66, 2.66, 2.66, 2.66, 2.66], "Ru": [3.07, 3.07, 3.07, 3.07, 3.07, 3.07]}, "guest's distance from the site, Å": 0.0, "largest move of a host atom, Å": 0.09, "strain energy of the fixed cell, eV": 0.03, "atoms around the guest (x y z from it, Å)": "Ti -1.59 -1.58 1.58; Ti 1.59 -1.58 1.58; Ti -1.58 -1.58 -1.58; Ti -1.58 1.59 1.58; Ti 1.58 -1.58 -1.58; Ti 1.58 1.59 1.58; Ti -1.58 1.59 -1.58; Ti 1.58 1.59 -1.58; Ru 0.00 0.00 3.06; Ru 0.00 -3.06 0.00; Ru 0.00 0.00 -3.06; Ru -3.06 0.00 0.00; Ru 3.06 0.00 0.00; Ru 0.00 3.07 0.00"}}, "on the Ti site": {"solution energy, eV": {"against pure Ti": {"r²SCAN": 1.27, "PBEsol": 1.28, "RPBE": 1.38, "optB86b-vdW": 1.32}, "Ru-rich": {"r²SCAN": -0.42, "PBEsol": -0.23, "RPBE": -0.1, "optB86b-vdW": -0.21}, "Ti-rich": {"r²SCAN": 1.27, "PBEsol": 1.28, "RPBE": 1.38, "optB86b-vdW": 1.32}}, "agreement": "r²SCAN, PBEsol, RPBE and optB86b-vdW put its value against pure Ti from 1.27 to 1.38 eV, a spread of 9% of r²SCAN's value.", "in r²SCAN": {"guest's nearest atoms' distances, Å": {"Ru": [2.72, 2.72, 2.72, 2.72, 2.72, 2.72, 2.73, 2.73], "Ti": [3.05, 3.05, 3.05, 3.05, 3.05, 3.05]}, "guest's Bader charge, e": 0.34, "guest's Bader volume, Å³": 14.7, "guest's moment, μB": 0.0, "relaxation volume, Å³": 4.0, "those distances in the perfect crystal, Å": {"Ru": [2.66, 2.66, 2.66, 2.66, 2.66, 2.66, 2.66, 2.66], "Ti": [3.07, 3.07, 3.07, 3.07, 3.07, 3.07]}, "guest's distance from the site, Å": 0.0, "largest move of a host atom, Å": 0.07, "strain energy of the fixed cell, eV": 0.01, "atoms around the guest (x y z from it, Å)": "Ru 1.57 1.57 -1.57; Ru 1.57 -1.57 1.57; Ru 1.57 -1.57 -1.57; Ru -1.57 1.57 1.57; Ru 1.57 1.57 1.57; Ru -1.57 -1.57 1.57; Ru -1.57 1.57 -1.57; Ru -1.57 -1.57 -1.57; Ti 3.05 0.00 0.00; Ti -3.05 0.00 0.00; Ti 0.00 -3.05 0.00; Ti 0.00 3.05 0.00; Ti 0.00 0.00 3.05; Ti 0.00 0.00 -3.05"}}}, "compared": {"Ru-rich": {"lowest of these sites": {"r²SCAN": "Ti site", "PBEsol": "Ti site", "RPBE": "Ti site", "optB86b-vdW": "Ti site"}, "each route's highest saddle over the guest on its lowest site, eV": {"by Ru vacancies": {"r²SCAN": 9.74, "PBEsol": 9.06, "RPBE": 8.65, "optB86b-vdW": 8.99}, "by Ti vacancies": {"r²SCAN": 4.83, "PBEsol": 4.91, "RPBE": 4.39, "optB86b-vdW": 4.59}}, "lowest of these routes": {"r²SCAN": "by Ti vacancies", "PBEsol": "by Ti vacancies", "RPBE": "by Ti vacancies", "optB86b-vdW": "by Ti vacancies"}}, "Ti-rich": {"lowest of these sites": {"r²SCAN": "Ru site", "PBEsol": "Ru site", "RPBE": "Ru site", "optB86b-vdW": "Ru site"}, "each route's highest saddle over the guest on its lowest site, eV": {"by Ru vacancies": {"r²SCAN": 5.32, "PBEsol": 5.21, "RPBE": 4.79, "optB86b-vdW": 5.03}, "by Ti vacancies": {"r²SCAN": 7.2, "PBEsol": 7.1, "RPBE": 6.46, "optB86b-vdW": 6.74}}, "lowest of these routes": {"r²SCAN": "by Ru vacancies", "PBEsol": "by Ru vacancies", "RPBE": "by Ru vacancies", "optB86b-vdW": "by Ru vacancies"}}}, "notes_on_the_results": {"doubts": ["The route by Ru vacancies has doubts, which its own record lists.", "The route by Ti vacancies has doubts, which its own record lists."]}, "run_times": ["r²SCAN relaxation of the perfect supercell, in our DFT code (108 atoms): 68 s on 16 vCPUs (AMD EPYC).", "r²SCAN single points at the full cutoff, on the fine mesh with a search for lower electronic states, and on the coarse mesh, in our DFT code (108 atoms): 961 s on 16 vCPUs (AMD EPYC).", "single points in PBEsol, RPBE, optB86b-vdW, in our DFT code (108 atoms): 217 s on 8 vCPUs (AMD EPYC).", "relaxations of a reference crystal or molecule in each functional, in our DFT code, 8 runs (2 atoms): 6 to 18 s each on 8 vCPUs (AMD EPYC).", "a search for single sites' forms with the learned potential PET-OMat-S 1.0, which only proposes structures, 2 runs (108 atoms): 37 to 41 s each on 4 vCPUs (AMD EPYC).", "r²SCAN relaxations of one site, in our DFT code, 2 runs (108 atoms): 110 to 130 s each on 8 vCPUs (AMD EPYC 9755).", "r²SCAN single points at the full cutoff, on the fine mesh with a search for lower electronic states, and on the coarse mesh, in our DFT code, 2 runs (108 atoms): 39 to 58 s each on one H100.", "single points in PBEsol, RPBE, optB86b-vdW, in our DFT code, 2 runs (108 atoms): 11 to 12 s each on one H100."]}